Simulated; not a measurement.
{"material": "amorphous Si₈₃B₁₇ oxide", "family": "silicate glasses and oxynitrides", "design": {"base": "Si", "second": "B", "second_percent": 17, "third": null, "third_percent": 0, "fourth": null, "fourth_percent": 0, "nitrogen": 0}, "nominal_atomic_percent": {"B": 5.83, "O": 65.69, "Si": 28.47}, "method": "One cell of this glass, which learned potentials quenched from the melt and DFT then relaxed. One cell's values scatter about the glass's. Springs kept the hot anions from pairing. So fast a quench leaves more disorder than a real glass has, and the composition may really crystallise or unmix. VASP then calculated the cells in r²SCAN+rVV10 at one k-point, without spin. A cell counts as relaxed if no force is over 0.15 eV/Å. A learned potential proposes how the ions follow a strain or a field, and directions in which it slides are pinned. That can leave one cell's modulus a fifth too high. The moduli are Voigt's averages, an upper bound. Neighbours are counted within 1.32 times the cation's usual distance to its three nearest anions, and their means are over the cations. The mean bond length averages each kind of bond's median. The formation energy is from the elements' crystals and molecules, whose runs had their own cutoff and k-meshes, with no correction. The electrons' responses are plain r²SCAN's. The spectrum is of independent electrons on a finer mesh, with the empty bands raised by HSE06's shift. Tauc's line is fitted where α is 30,000 to 200,000 per cm, and no gap is given where it ends well below the cells' lowest transitions. The index is at 633 nm, from ε∞ in a finite field, with that spectrum's dispersion.", "check_against_measurements": {"summary": "Against measurements on dense films and bulk glasses of oxides and oxynitrides, this method's mean error, and its root-mean-square error in a change, were: density 1% low and 5% (45 cases); Young's modulus 18% low and 21% (29 cases); index 1% high and 3% (34 cases); dielectric constant κ 3% low and 37% (76 cases); Tauc gap 13% low and 23% (31 cases, and 1 with no value). Over amorphous materials of all sorts, they were 1% high and 2% for 50 bond lengths, and 1% high and 13% for 53 coordination numbers. No formation energy or thermal conductivity was compared.", "properties": {"density": {"bar": "met", "least_change_taken_as_resolved": "12%"}, "Young's modulus": {"bar": "missed, with an error in a change of 21% (23% among films), against a bar of 11% and 64% for predicting no change", "least_change_taken_as_resolved": "26%"}, "refractive index": {"bar": "missed, with an error in a change of 4.1% among films, against a bar of 3.5% and 19% for predicting no change", "least_change_taken_as_resolved": "7%"}, "dielectric constant κ": {"bar": "missed, with an error in a change of 37% (45% among films), against a bar of 15% and 90% for predicting no change", "least_change_taken_as_resolved": "57%"}, "Tauc gap": {"bar": "missed, with an error in a change of 23%, against a bar of 9% and 39% for predicting no change", "least_change_taken_as_resolved": "26%"}, "mean bond length": {"bar": "missed, with an error in a change of 2.7% among films, against a bar of 2% and 22% for predicting no change", "least_change_taken_as_resolved": "4%"}, "mean coordination number": {"bar": "missed, with an error in a change of 13% (15% among films), against a bar of 10% and 69% for predicting no change", "least_change_taken_as_resolved": "17%"}}}, "atoms_in_the_cell": {"B": 6, "O": 67, "Si": 29}, "density_g_per_cm3": 2.364, "youngs_modulus_gpa": 68.394, "mean_coordination": 3.829, "mean_bond_length_angstrom": 1.588, "formation_energy_ev_per_atom": -2.893, "static_dielectric_constant": 4.012, "refractive_index": 1.502, "tauc_gap_ev": 7.945, "bulk_modulus_gpa": 41.67, "shear_modulus_gpa": 27.883, "electronic_dielectric_constant": 2.233, "hse06_gap_between_levels_at_gamma_ev": 7.325, "failures": [], "structure_from_the_learned_potential": {"cubic_cell_side_angstrom": 11.138, "positions_angstrom": {"B": [[1.284, 6.2, 9.89], [4.34, 9.19, 3.508], [0.446, 10.576, 0.275], [3.109, 0.19, 3.326], [1.15, 4.257, 3.427], [1.549, 9.536, 2.959]], "O": [[6.01, 8.401, 0.197], [9.125, 3.784, 2.255], [0.672, 9.283, 10.992], [7.571, 2.575, 7.194], [4.604, 8.543, 2.389], [2.149, 5.058, 3.95], [2.951, 1.269, 6.578], [3.66, 3.471, 5.416], [10.553, 10.868, 1.127], [6.259, 5.662, 6.075], [8.478, 6.254, 2.184], [10.712, 2.367, 0.914], [1.058, 1.554, 8.836], [5.732, 1.871, 0.724], [0.446, 0.758, 5.16], [7.506, 7.077, 8.729], [5.28, 5.759, 8.41], [6.242, 10.06, 5.185], [10.156, 3.009, 9.199], [4.552, 6.354, 1.112], [7.427, 4.652, 4.041], [9.35, 7.817, 4.132], [10.086, 1.268, 3.189], [3.095, 1.426, 3.894], [6.764, 7.172, 3.895], [4.576, 4.038, 11.122], [4.22, 8.525, 4.687], [1.095, 9.395, 4.229], [5.368, 7.94, 6.895], [1.582, 10.156, 6.716], [4.23, 10.185, 6.833], [8.134, 10.023, 10.886], [2.072, 10.78, 2.609], [7.937, 8.781, 2.075], [9.671, 2.68, 5.356], [6.526, 4.474, 1.697], [7.451, 4.236, 9.046], [6.58, 1.088, 3.291], [4.215, 10.567, 3.548], [7.938, 9.905, 8.42], [3.346, 1.863, 10.46], [6.523, 5.864, 10.732], [10.077, 5.538, 8.516], [1.078, 4.835, 9.773], [5.314, 1.412, 5.475], [3.635, 5.941, 6.201], [0.555, 4.562, 2.216], [8.289, 1.207, 1.281], [2.911, 10.97, 8.876], [0.748, 3.143, 4.109], [5.545, 2.489, 9.207], [9.845, 1.184, 7.369], [10.087, 4.757, 0.016], [8.292, 8.146, 6.506], [3.32, 8.535, 0.135], [10.278, 9.665, 5.812], [1.088, 6.995, 8.766], [6.234, 10.632, 1.366], [7.713, 1.285, 9.445], [7.945, 0.73, 5.481], [4.79, 5.364, 3.945], [1.38, 0.377, 11.099], [1.546, 8.461, 2.117], [1.494, 6.753, 11.117], [10.004, 0.257, 9.668], [10.719, 7.114, 6.414], [9.853, 8.158, 8.63]], "Si": [[4.81, 2.507, 10.665], [3.775, 1.884, 5.328], [10.468, 3.917, 1.348], [8.42, 10.951, 9.591], [8.138, 7.552, 3.092], [0.566, 10.32, 5.469], [9.682, 8.169, 5.672], [7.898, 4.771, 2.498], [1.751, 8.272, 0.498], [9.888, 1.134, 1.605], [6.718, 0.991, 1.68], [4.619, 7.954, 0.905], [6.289, 5.717, 4.476], [7.097, 2.656, 8.74], [10.616, 4.489, 9.633], [5.065, 9.188, 5.916], [2.197, 0.919, 9.834], [5.053, 6.345, 6.921], [10.584, 1.505, 8.772], [2.893, 10.938, 7.263], [10.813, 1.981, 4.431], [10.766, 6.95, 8.043], [5.522, 5.163, 0.626], [6.487, 0.51, 4.818], [6.742, 5.715, 9.164], [7.113, 9.41, 0.828], [8.733, 1.818, 6.361], [8.315, 8.342, 8.12], [3.498, 4.974, 4.867]]}}, "structure_relaxed_by_dft": {"cubic_cell_side_angstrom": 11.108, "positions_angstrom": {"B": [[1.292, 6.16, 9.859], [4.319, 9.144, 3.511], [0.421, 10.528, 0.258], [3.078, 0.205, 3.316], [1.153, 4.27, 3.41], [1.522, 9.526, 2.953]], "O": [[5.987, 8.363, 0.181], [9.103, 3.776, 2.249], [0.643, 9.232, 10.944], [7.549, 2.564, 7.168], [4.615, 8.524, 2.382], [2.144, 5.076, 3.945], [2.95, 1.271, 6.559], [3.661, 3.483, 5.407], [10.508, 10.826, 1.122], [6.241, 5.628, 6.102], [8.43, 6.24, 2.174], [10.686, 2.361, 0.897], [1.06, 1.545, 8.798], [5.715, 1.89, 0.71], [0.453, 0.773, 5.153], [7.502, 7.053, 8.726], [5.257, 5.753, 8.438], [6.234, 10.021, 5.163], [10.117, 2.991, 9.161], [4.526, 6.333, 1.113], [7.419, 4.639, 4.055], [9.353, 7.809, 4.101], [10.065, 1.27, 3.179], [3.097, 1.449, 3.873], [6.77, 7.164, 3.933], [4.561, 4.044, 11.065], [4.223, 8.462, 4.688], [1.092, 9.381, 4.233], [5.38, 7.917, 6.907], [1.57, 10.137, 6.721], [4.224, 10.151, 6.808], [8.121, 9.97, 10.843], [2.031, 10.777, 2.6], [7.89, 8.778, 2.082], [9.648, 2.697, 5.339], [6.487, 4.438, 1.721], [7.427, 4.213, 9.037], [6.549, 1.069, 3.263], [4.153, 10.516, 3.568], [7.913, 9.87, 8.376], [3.317, 1.872, 10.443], [6.542, 5.837, 10.742], [10.063, 5.523, 8.471], [1.083, 4.793, 9.731], [5.31, 1.414, 5.458], [3.617, 5.938, 6.216], [0.555, 4.567, 2.196], [8.263, 1.205, 1.263], [2.929, 10.942, 8.86], [0.752, 3.154, 4.089], [5.514, 2.466, 9.161], [9.815, 1.167, 7.335], [10.051, 4.75, 11.106], [8.281, 8.085, 6.482], [3.294, 8.513, 0.137], [10.233, 9.659, 5.809], [1.114, 6.957, 8.73], [6.194, 10.612, 1.308], [7.692, 1.273, 9.42], [7.937, 0.727, 5.442], [4.787, 5.377, 3.953], [1.365, 0.352, 11.054], [1.523, 8.449, 2.111], [1.478, 6.715, 11.088], [9.983, 0.242, 9.635], [10.729, 7.111, 6.377], [9.848, 8.139, 8.594]], "Si": [[4.785, 2.508, 10.624], [3.771, 1.896, 5.311], [10.44, 3.914, 1.333], [8.397, 10.907, 9.554], [8.118, 7.543, 3.087], [0.559, 10.305, 5.47], [9.669, 8.15, 5.646], [7.869, 4.75, 2.503], [1.726, 8.237, 0.496], [9.859, 1.131, 1.596], [6.689, 0.992, 1.654], [4.598, 7.934, 0.903], [6.286, 5.706, 4.5], [7.071, 2.638, 8.711], [10.586, 4.468, 9.59], [5.066, 9.146, 5.906], [2.19, 0.914, 9.808], [5.037, 6.327, 6.942], [10.555, 1.491, 8.734], [2.896, 10.91, 7.247], [10.793, 1.993, 4.417], [10.765, 6.931, 8.003], [5.505, 5.146, 0.642], [6.473, 0.503, 4.795], [6.732, 5.699, 9.168], [7.082, 9.378, 0.811], [8.711, 1.817, 6.328], [8.301, 8.306, 8.093], [3.487, 4.989, 4.866]]}}, "run_times": ["melt and quench on the learned potential PET-MAD-S 1.6 (with VASP's single points, to correct its pressure), 3 runs (99 to 102 atoms): 2,491 to 2,743 s each on 4 vCPUs (Intel Xeon).", "r²SCAN+rVV10 relaxation in VASP, 6 runs (99 to 102 atoms): 306 to 498 s each on 16 vCPUs (AMD EPYC).", "r²SCAN response to a field in VASP, 4 runs (99 to 102 atoms): 847 to 1,536 s each on 16 vCPUs (AMD EPYC).", "r²SCAN+rVV10 force constants in VASP, 4 runs (99 to 102 atoms): 443 to 759 s each on 16 vCPUs (AMD EPYC, Intel Xeon).", "r²SCAN+rVV10 elastic constants in VASP, 6 runs (99 to 102 atoms): 660 to 1,003 s each on 16 vCPUs (AMD EPYC, Intel Xeon).", "HSE06 levels in VASP, 4 runs (99 to 102 atoms): 112 to 170 s each on 16 vCPUs (AMD EPYC).", "r²SCAN optical spectrum in VASP, 4 runs (99 to 102 atoms): 359 to 588 s each on 16 vCPUs (AMD EPYC, Intel Xeon).", "melt and quench on the learned potential PET-MAD-S 1.6, 3 runs (102 atoms): 3,012 to 5,733 s each on 4 vCPUs (AMD EPYC, Intel Xeon).", "r²SCAN response to a field in VASP (again, by damped steps, as the Born charges had missed their sum rule), 3 runs (102 atoms): 1,572 to 2,538 s each on 16 vCPUs (AMD EPYC)."]}